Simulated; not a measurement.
{"formula": "BaRu4B4", "space_group": "P4_2/n", "property": "relaxed structure and formation energy", "method": {"name": "r²SCAN", "program": "dft", "known_error": "On alloys and other crystals with few anions or none in our tests, it missed measured formation enthalpies by 0.05 eV per atom and volumes by 1.5% on average. Its competing phases and elements may have used any of our builds. Put on one zero, their energies agreed within 0.13 meV per atom in nine of ten, but about one magnetic run in fifty ended in another state."}, "notes": ["A learned potential took the relaxation's first steps, and DFT finished it. No distortion of lower symmetry was looked for, except any that an order of spins or orbitals brings, so the crystal may be unstable against one.", "The hull is built from a list of measured and predicted phases of these elements, in the same method. Most of those were relaxed by a learned potential and then loosely by DFT, which in a few left the potential's cell as it was.", "In our tests the cohesive energies of 22 transition metals missed by 0.4 eV per atom on average, and a compound carries its elements' errors in proportion.", "The states at the Fermi level are averaged over about 0.1 eV.", "The formation energy is relative to bcc Ba, hcp Ru and α-rhombohedral B.", "Our list of phases has no other structure of this formula, so none was compared."], "values": {"formation_energy_eV_per_atom": -0.286, "energy_above_hull_meV_per_atom": 74, "cohesive_energy_eV_per_atom": 6.06, "band_gap_eV": 0.0, "states_at_fermi_level_per_eV_per_atom": 0.73, "unenhanced_sommerfeld_coefficient_mJ_per_K2_per_mol_of_atoms": 1.72, "density_g_per_cm3": 8.25, "volume_Å3_per_atom": 13.07, "magnetic_order": "none", "dimensions_of_bonding": 3, "is_polar": false, "nearest_neighbours_Å": {"B–B": 1.81, "Ru–B": 2.15, "Ba–B": 3.0}, "neighbours": {"Ba": "12 B (4 at 3.00, 4 at 3.07 and 4 at 3.52 Å) and 12 Ru (8 at 3.26 and 4 at 3.74 Å)", "Ru": "5 B (4 at 2.15 to 2.20 and 1 at 2.78 Å), 6 Ru (1 at 2.75, 4 at 2.78 and 1 at 2.97 Å) and 3 Ba (2 at 3.26 and 1 at 3.74 Å)", "B": "1 B at 1.81 Å, 5 Ru (4 at 2.15 to 2.20 and 1 at 2.78 Å) and 3 Ba (1 at 3.00, 1 at 3.07 and 1 at 3.52 Å)"}, "shortest_distances_of_other_pairs_Å": {"Ba–Ba": 3.97}, "lowest_mixture_of_other_formulas": [{"formula": "BaRu2B2", "space_group": "I4/mmm", "share_of_atoms": 0.556, "formation_energy_eV_per_atom": -0.363, "structure_is_from": "Alexandria"}, {"formula": "RuB", "space_group": "P-6m2", "share_of_atoms": 0.444, "formation_energy_eV_per_atom": -0.356, "structure_is_by_analogy": true}], "energy_above_that_mixture_meV_per_atom": 74}, "structure": {"origin_choice": 2, "cell": {"a": 7.696, "c": 3.973}, "sites": [["Ba", "2a", 0.25, 0.25, 0.25], ["Ru", "8g", 0.1058, 0.644, 0.1424], ["B", "8g", 0.0387, 0.9169, 0.1428]], "relaxed_in": "r²SCAN", "before_relaxation": {"source": "a calculated one from the Alexandria database", "space_group": "P4_2/n", "origin_choice": 2, "cell": {"a": 7.749, "c": 3.997}, "sites": [["Ba", "2a", 0.25, 0.25, 0.25], ["Ru", "8g", 0.1051, 0.644, 0.1423], ["B", "8g", 0.0386, 0.9176, 0.1421]]}}, "notes_on_the_results": {"notes": ["No lower state came from starting with parallel or opposed spins."]}, "run_times": {"relaxation_and_ground_state": ["The learned potential PET-MAD, first guess at the structure, which DFT may not use (18 atoms): 11 s on 4 vCPUs (Intel Xeon).", "r²SCAN single point, 3 runs (18 atoms): from 9 s (192 k-points, light settings) to 15 s (54 k-points, spin-polarised) on 4 vCPUs (AMD EPYC), summing to 36 s.", "r²SCAN single point, 9 runs: from 6 s (18 atoms, 160 k-points, spin-polarised, light settings) to 21 s (36 atoms, 96 k-points, spin-polarised, light settings) on 16 vCPUs, summing to 1.9 min.", "r²SCAN relaxation (18 atoms, 160 k-points, 7 steps): 10 s on 16 vCPUs (AMD EPYC).", "r²SCAN single point with band energies (18 atoms, 180 k-points, bands at 152 k-points): 15 s on 16 vCPUs (Intel Xeon).", "Together these used 41 vCPU-minutes."]}}